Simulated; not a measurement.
{"formula": "PdCu2Zn", "space_group": "I-4m2", "property": "plasma frequency and Fermi velocity", "method": {"name": "r²SCAN", "program": "The DFT code and BoltzTraP2 26.3.1", "known_error": "In our tests on 28 metals, its plasma frequencies missed the measured ones by 13% in the median and were mostly too high, most of all in the magnets Fe and FeSn, at 1.7 and 2.6 times the measured."}, "notes": ["BoltzTraP2 interpolated the bands from 330 irreducible k-points. The sums over the Fermi surface are at 300 K, without spin–orbit coupling. The plasma frequency is Drude's, unscreened. All electrons are taken to have one mean free path λ, which isn't calculated. Correlations that make electrons heavier are left out."], "structure": {"cell": {"a": 3.75, "c": 7.276}, "sites": [["Pd", "2a", 0, 0, 0], ["Cu", "2b", 0, 0, 0.5], ["Cu", "2c", 0, 0.5, 0.25], ["Zn", "2d", 0, 0.5, 0.75]], "relaxed_in": "r²SCAN", "starting_structure": "a calculated one from the Alexandria database"}, "values": {"plasma_frequency_eV": 7.62, "rms_fermi_velocity_1e5_m_per_s": 10.7, "resistivity_times_mean_free_path_1e-16_ohm_m2": 9.21, "lowest_plasma_frequency_eV": 6.87, "highest_plasma_frequency_eV": 8.93, "resistivity_times_mean_free_path_along_best_axis_1e-16_ohm_m2": 6.87, "resistivity_times_mean_free_path_along_worst_axis_1e-16_ohm_m2": 11.1}, "ground_state": {"method": "r²SCAN", "program": "dft", "energy_above_hull_meV_per_atom": 49, "magnetic_order": "none"}, "notes_on_the_results": {"notes": ["The plasma frequency is 6.87 eV in the ab plane and 8.93 along c, with a root mean square of 7.62. On their own k-mesh, these sums have 0.25 states per eV and atom at the Fermi level.", "The resistivity times λ is 11.1 × 10⁻¹⁶ Ω m² in the ab plane and 6.87 along c, with a harmonic mean of 9.21.", "The remaining notes are on the crystal's structure and ground state.", "Another structure of this formula, one built by analogy in space group P4/mmm, lies 25 meV per atom below the crystal."]}, "run_times": {"this_property": ["r²SCAN single point with band energies, 3 runs (4 atoms, 864 k-points): from 18 s (bands at 163 k-points) to 29 s (bands at 320 k-points) on 4 vCPUs (Intel Xeon), summing to 72 s.", "BoltzTraP2, band interpolation and Boltzmann transport, 2 runs (4 atoms, 3 bands): 6 s (330 irreducible k-points) and 7 s (163 irreducible k-points) on 4 vCPUs (AMD EPYC).", "Together these used 5.7 vCPU-minutes."]}}